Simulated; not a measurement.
{"material": "amorphous SiO₂/largely crystalline HfO₂ with an oxide layer of 75% Li and 25% Ta", "family": "dipole layers between amorphous silica and largely crystalline hafnia", "design": {"dopant": "Ta", "codopant": "Li", "share": 75}, "added_cations_1e14_per_cm2": {"Li": 5.44, "Ta": 1.81}, "method": "Learned potentials made this structure. NEP89 quenched the two films, and PET-MAD relaxed them, and then, with every mass set to 25 u, melted the middle of the stack at 5000 K, held it at 3200 K for 4.5 ps, cooled it to 1400 K in 9 ps and then to 100 K, and relaxed it. r²SCAN at 500 eV (PAW, Γ point, dipole correction) then relaxed it for up to 12 steps, towards 0.12 eV/Å. Atoms tagged 0 stayed where the potentials put them, and those tagged 2 moved as one body. The undoped stacks' and crystalline oxides' values were calculated beforehand in the DFT code, with the same PAW files. A threshold shift is the vacuum step of a blank, which is the same stack with a layer of HfO₂, less this stack's.", "check_against_measurements": "This method missed its check: for six elements, differences between mean shifts were 0.32 V off, where 0.25 was allowed and predicting no change gives 0.44. That supports a large change's direction, and not its size. The other quantities are unchecked. No measured shift was compared for Li.", "limits": "There is no silicon channel, gate metal or fixed charge, and the layer was put at the interface by hand. The potentials have no explicit long-range electrostatics. PET-MAD's energies favour large dipoles more than r²SCAN's do, so it probably exaggerates differences between layers. The slab's free faces can set its gap. The melt's height is fixed by an assumed volume for each oxide, which the added thickness mostly repeats.", "note": "This is one small glass. Its step scatters from glass to glass by 0.6 to 1.2 V, depending on the layer, so only the mean of many is a prediction. A state's shares are as the DFT code divides it among the atoms, and another division would give other shares.", "zero_of_the_shifts": "The blank only adds HfO₂ to HfO₂, which should shift nothing, yet its vacuum step lies 0.26 ± 0.05 V from that of the stack with no layer, for an unknown cause. So the zero of these shifts is unsure by about that much, and those from the blank were mostly more negative than the measured ones.", "threshold_shift_of_all_cells_V": {"mean": -0.899, "standard_error": 0.077, "cells": 127, "mean_from_the_stack_with_no_layer": -0.644}, "r2SCAN": {"vacuum_step_hafnia_less_silica_eV": -2.11, "slab_gap_eV": 3.604, "highest_filled_state_shares": {"O": 0.94, "Si": 0.03, "Hf": 0.01, "Li": 0.02, "Ta": 0.0}, "lowest_empty_state_shares": {"O": 0.44, "Si": 0.0, "Hf": 0.55, "Li": 0.0, "Ta": 0.01}, "threshold_shift_V": -0.275, "largest_force_left_eV_per_angstrom": 0.374, "dopants": {"Li": {"effective_coordination_number": 2.93, "oxygen_bond_angstrom": 1.983, "share_of_its_oxygens_on_Si": 0.39, "share_of_its_oxygens_on_Hf": 0.83}, "Ta": {"effective_coordination_number": 5.21, "oxygen_bond_angstrom": 1.949, "share_of_its_oxygens_on_Si": 0.27, "share_of_its_oxygens_on_Hf": 0.73}}, "Si_O_Si_bridges": 40, "oxygens_on_one_Si": 16, "O_O_bonds": 0}, "structure_from_the_learned_potentials": {"cell_angstrom": [10.5, 10.5, 28.0], "elements": "O Si Si Si O O O Si O O O Si Si O Si O Si Si Si O Si O O Si O O O Si Si O O O O O Si O O Si O O Si O O O O Si O O Si O O O O Si O Si O O O Si Si O O Si O O O O O O O O Hf O O Hf O O O O Hf O O Hf Hf O Hf O O O Hf O Hf O O O O O Hf O Hf O O O Hf O O Hf O O Hf Hf O O Hf O O O O Hf Hf O O O O Hf O Hf O O Hf O O O Hf O O O Hf O Hf O O Hf O O Li O O Li O O Li O Ta Li O Ta Li Li", "tags": "1110001111100100011011100101100111000101100000110010101100000111001000012121221112122112221111122121211122121111212222112211112222121122222211211111111111111111", "positions_angstrom": [[4.195, 2.774, 12.401], [4.218, 4.122, 11.454], [6.376, 7.422, 9.223], [1.159, 3.825, 6.004], [6.919, 7.622, 6.02], [6.469, 1.469, 6.241], [10.187, 4.032, 9.888], [9.511, 2.71, 10.672], [9.596, 8.974, 12.392], [7.862, 0.003, 11.251], [5.43, 8.52, 9.916], [8.874, 3.632, 6.33], [10.361, 4.846, 8.505], [5.665, 3.878, 14.372], [3.841, 4.795, 5.808], [1.033, 4.197, 7.591], [7.846, 0.888, 6.919], [7.308, 0.979, 10.056], [4.665, 9.934, 9.967], [4.77, 3.497, 5.409], [6.713, 5.756, 11.841], [10.031, 1.274, 10.041], [0.518, 8.367, 14.422], [8.081, 8.376, 6.904], [1.217, 0.791, 8.241], [8.151, 5.233, 12.366], [1.856, 8.238, 7.422], [4.338, 8.865, 16.406], [0.439, 0.063, 9.428], [8.982, 2.022, 6.623], [10.392, 9.069, 8.874], [5.776, 4.537, 11.395], [9.481, 6.14, 14.879], [1.819, 8.301, 12.212], [2.26, 1.358, 7.138], [3.602, 4.779, 7.407], [3.718, 9.927, 8.631], [8.276, 9.904, 12.71], [2.317, 4.683, 5.216], [7.888, 2.479, 10.43], [4.771, 2.603, 13.926], [7.567, 8.204, 8.463], [1.594, 2.268, 5.989], [10.159, 4.002, 5.378], [4.715, 6.122, 5.486], [6.066, 3.047, 6.292], [3.187, 5.218, 11.97], [5.689, 0.708, 10.012], [0.318, 7.854, 7.897], [0.245, 6.421, 8.671], [1.43, 10.271, 10.632], [8.157, 9.908, 6.362], [1.99, 0.235, 13.191], [4.162, 3.597, 8.35], [9.988, 3.044, 12.177], [0.315, 7.97, 12.847], [7.372, 3.883, 5.768], [3.384, 2.216, 7.95], [7.768, 0.681, 8.504], [3.17, 9.232, 7.255], [5.41, 7.195, 6.496], [3.869, 3.784, 9.897], [6.968, 6.577, 10.451], [2.308, 9.849, 11.892], [5.585, 6.609, 8.011], [2.811, 0.039, 6.362], [3.833, 9.905, 11.362], [9.612, 7.793, 6.776], [8.996, 4.578, 7.652], [4.389, 8.449, 6.564], [5.712, 3.369, 7.864], [7.055, 9.156, 13.466], [4.149, 10.409, 22.356], [5.987, 6.501, 13.096], [5.621, 10.41, 20.971], [0.982, 10.35, 18.311], [2.856, 8.667, 22.728], [8.141, 6.909, 20.776], [8.498, 0.553, 13.935], [6.671, 8.791, 19.014], [2.393, 4.305, 15.235], [8.144, 3.41, 20.778], [9.542, 0.161, 18.422], [4.149, 3.41, 22.358], [6.733, 5.163, 21.262], [7.709, 9.095, 16.532], [2.54, 6.907, 18.44], [5.616, 6.911, 20.968], [0.05, 1.659, 22.779], [0.049, 8.661, 22.781], [6.667, 10.334, 15.059], [1.611, 5.059, 19.183], [7.904, 3.548, 18.626], [7.054, 1.762, 19.113], [6.886, 5.656, 16.49], [2.895, 10.411, 20.77], [5.297, 8.659, 22.784], [1.429, 8.581, 19.167], [9.401, 3.41, 22.359], [5.192, 10.249, 16.606], [1.482, 5.164, 21.257], [4.028, 5.679, 18.09], [0.982, 4.273, 13.917], [1.474, 3.755, 16.902], [1.486, 1.662, 21.255], [0.365, 6.913, 20.966], [0.356, 9.341, 16.649], [6.736, 1.66, 21.264], [2.301, 0.43, 16.941], [1.409, 6.588, 16.848], [9.172, 1.91, 15.426], [7.06, 7.414, 17.429], [5.621, 3.411, 20.972], [6.46, 4.841, 19.135], [1.485, 8.662, 21.254], [0.37, 10.412, 20.965], [0.047, 5.161, 22.781], [5.294, 5.161, 22.784], [3.784, 8.443, 17.884], [4.431, 4.074, 19.093], [9.399, 6.911, 22.358], [8.147, 10.404, 20.778], [4.462, 2.726, 17.898], [9.518, 4.664, 19.012], [7.586, 1.127, 16.436], [7.686, 10.478, 18.205], [2.893, 3.412, 20.774], [9.404, 10.408, 22.358], [8.107, 5.163, 22.732], [8.11, 1.662, 22.733], [10.28, 7.438, 16.2], [2.853, 5.166, 22.728], [9.463, 2.816, 17.398], [3.634, 5.787, 14.91], [6.734, 8.66, 21.262], [2.889, 6.92, 20.772], [0.368, 3.413, 20.966], [2.857, 1.663, 22.727], [4.146, 6.912, 22.357], [5.297, 1.66, 22.784], [1.587, 10.157, 15.179], [1.186, 1.865, 19.11], [8.107, 8.66, 22.734], [5.636, 5.777, 14.924], [8.756, 3.596, 14.619], [0.489, 1.389, 15.041], [4.605, 9.709, 19.129], [5.48, 7.752, 15.97], [9.008, 7.143, 17.719], [1.408, 5.317, 11.57], [5.538, 1.216, 14.188], [3.26, 9.002, 15.233], [3.397, 6.72, 13.017], [0.113, 6.414, 12.484], [9.624, 4.857, 13.506], [0.948, 2.044, 13.214], [3.431, 2.661, 14.908], [0.528, 3.552, 18.448], [3.918, 1.444, 16.676], [9.497, 6.557, 19.405]]}, "structure_after_r2SCAN": {"cell_angstrom": [10.5, 10.5, 28.0], "elements": "O Si Si Si O O O Si O O O Si Si O Si O Si Si Si O Si O O Si O O O Si Si O O O O O Si O O Si O O Si O O O O Si O O Si O O O O Si O Si O O O Si Si O O Si O O O O O O O O Hf O O Hf O O O O Hf O O Hf Hf O Hf O O O Hf O Hf O O O O O Hf O Hf O O O Hf O O Hf O O Hf Hf O O Hf O O O O Hf Hf O O O O Hf O Hf O O Hf O O O Hf O O O Hf O Hf O O Hf O O Li O O Li O O Li O Ta Li O Ta Li Li", "tags": "1110001111100100011011100101100111000101100000110010101100000111001000012121221112122112221111122121211122121111212222112211112222121122222211211111111111111111", "positions_angstrom": [[4.06, 2.63, 12.329], [4.243, 4.009, 11.426], [6.393, 7.384, 9.212], [1.159, 3.825, 6.004], [6.919, 7.622, 6.02], [6.469, 1.469, 6.241], [10.166, 3.973, 9.853], [9.522, 2.64, 10.621], [9.469, 8.675, 12.186], [7.835, -0.197, 11.066], [5.477, 8.494, 9.91], [8.874, 3.632, 6.33], [10.361, 4.846, 8.505], [5.746, 3.325, 14.31], [3.841, 4.795, 5.808], [1.033, 4.197, 7.591], [7.846, 0.888, 6.919], [7.286, 0.933, 10.03], [4.685, 9.889, 9.94], [4.77, 3.497, 5.409], [6.821, 5.446, 11.689], [9.959, 1.221, 9.953], [0.514, 8.05, 14.126], [8.081, 8.376, 6.904], [1.217, 0.791, 8.241], [8.281, 4.862, 12.034], [1.856, 8.238, 7.422], [4.288, 8.236, 16.147], [0.43, 0.056, 9.397], [8.982, 2.022, 6.623], [10.392, 9.069, 8.874], [5.838, 4.242, 11.304], [9.188, 5.946, 14.543], [1.683, 8.179, 11.853], [2.26, 1.358, 7.138], [3.602, 4.779, 7.407], [3.718, 9.927, 8.631], [8.154, 9.604, 12.476], [2.317, 4.683, 5.216], [7.886, 2.392, 10.51], [4.564, 2.296, 13.853], [7.567, 8.204, 8.463], [1.594, 2.268, 5.989], [10.159, 4.002, 5.378], [4.715, 6.122, 5.486], [6.066, 3.047, 6.292], [3.382, 5.226, 11.977], [5.66, 0.699, 10.012], [0.318, 7.854, 7.897], [0.245, 6.421, 8.671], [1.429, 10.402, 10.623], [8.157, 9.908, 6.362], [2.074, -0.02, 13.142], [4.162, 3.597, 8.35], [10.144, 2.87, 12.104], [0.255, 7.732, 12.544], [7.372, 3.883, 5.768], [3.384, 2.216, 7.95], [7.768, 0.681, 8.504], [3.17, 9.232, 7.255], [5.41, 7.195, 6.496], [3.794, 3.781, 9.878], [6.928, 6.436, 10.397], [2.293, 9.705, 11.756], [5.585, 6.609, 8.011], [2.811, 0.039, 6.362], [3.83, 9.767, 11.308], [9.612, 7.793, 6.776], [8.996, 4.578, 7.652], [4.389, 8.449, 6.564], [5.712, 3.369, 7.864], [6.894, 8.866, 13.177], [3.834, 10.01, 21.981], [6.222, 6.095, 13.064], [5.306, 10.011, 20.596], [0.766, 9.949, 18.02], [2.542, 8.268, 22.354], [7.826, 6.509, 20.402], [8.324, 0.242, 13.693], [6.531, 8.398, 18.677], [2.364, 4.285, 15.383], [7.83, 3.01, 20.403], [9.328, -0.202, 18.044], [3.834, 3.011, 21.984], [6.418, 4.763, 20.888], [7.596, 8.72, 16.213], [2.26, 6.439, 18.124], [5.301, 6.512, 20.594], [-0.265, 1.26, 22.404], [-0.265, 8.262, 22.407], [6.472, 9.989, 14.792], [1.086, 4.783, 18.841], [7.459, 3.37, 17.918], [6.798, 1.445, 18.714], [6.976, 4.966, 16.526], [2.581, 10.012, 20.396], [4.982, 8.259, 22.41], [1.177, 8.132, 18.787], [9.086, 3.01, 21.985], [5.078, 9.658, 16.412], [1.168, 4.765, 20.882], [3.384, 4.858, 17.485], [1.038, 4.298, 13.951], [1.163, 3.274, 16.714], [1.171, 1.263, 20.881], [0.05, 6.514, 20.592], [0.224, 8.963, 16.347], [6.421, 1.261, 20.89], [2.272, -0.087, 16.765], [1.314, 6.134, 16.369], [9.068, 1.522, 15.147], [7.085, 7.096, 17.226], [5.306, 3.012, 20.597], [5.984, 4.468, 18.82], [1.17, 8.263, 20.88], [0.055, 10.012, 20.591], [-0.267, 4.762, 22.407], [4.98, 4.762, 22.41], [3.667, 7.798, 17.597], [4.115, 3.516, 18.744], [9.084, 6.511, 21.984], [7.832, 10.005, 20.404], [4.34, 2.089, 17.684], [9.043, 4.311, 18.566], [7.36, 0.798, 16.1], [7.466, 10.198, 17.917], [2.579, 3.013, 20.4], [9.089, 10.009, 21.983], [7.792, 4.763, 22.358], [7.795, 1.263, 22.359], [10.164, 7.082, 15.825], [2.539, 4.767, 22.353], [9.168, 2.37, 17.105], [3.884, 5.396, 14.75], [6.42, 8.261, 20.887], [2.574, 6.52, 20.398], [0.054, 3.013, 20.592], [2.542, 1.264, 22.353], [3.831, 6.513, 21.982], [4.983, 1.261, 22.41], [1.578, 9.736, 14.983], [0.896, 1.453, 18.783], [7.792, 8.26, 22.36], [5.833, 5.215, 14.791], [8.861, 3.301, 14.428], [0.377, 0.929, 14.881], [4.301, 9.478, 18.508], [5.503, 7.149, 15.829], [9.019, 6.838, 17.434], [1.655, 5.372, 11.485], [5.118, 0.785, 14.09], [3.236, 8.42, 14.954], [3.728, 6.571, 13.167], [0.117, 6.167, 12.228], [9.698, 4.58, 13.287], [1.149, 1.806, 13.215], [3.274, 2.551, 14.852], [0.105, 3.124, 18.166], [3.806, 1.006, 16.297], [9.346, 6.098, 19.082]]}, "run_times": ["melt and quench of 2 cells with the learned potential PET-MAD, 64 runs (160 atoms): 2,686 to 5,239 s each on 4 vCPUs (AMD EPYC, Intel Xeon).", "r²SCAN relaxation, 127 runs (160 atoms): 99 to 911 s each on 16 vCPUs (AMD EPYC, Intel Xeon).", "HSE06 single point, 3 runs (160 atoms): 622 to 738 s each on 16 vCPUs (Intel Xeon)."]}